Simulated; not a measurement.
{"material": "amorphous B₁O₀.₆N₀.₆ on monolayer WS₂", "family": "amorphous insulators on monolayer channels", "design": {"channel": "WS2", "host": "B", "guest": null, "share": 0.3, "nitrogen": 0.5}, "what": "one periodic stack of amorphous B₁O₀.₆N₀.₆ and monolayer WS₂, with two interfaces", "formula": "W12B74H8N46O46S24", "method": "A stack is periodic, with one perfect trigonal prismatic sheet of 12 formula units between the two faces of a film of the insulator. The film was melted and quenched alone by the learned potential PET-MAD, with every mass set to 25 u, and four hydrogens on each face, which extra anions balance (two H₂O in an oxide). Restraints kept it within 21 Å, the anions apart, and each hydrogen on an anion near its face. That potential, with D3's dispersion, laid the sheet on the film and set the stack's height. Then r²SCAN+rVV10 relaxed its atoms for up to about eight steps at Γ, and r²SCAN at one other k-point lined up the sheet and the film's middle by the potentials at their atoms. The insulator's edges are medians over 6 cells of the glass alone, which PET-MAD quenched and r²SCAN relaxed. They are from PBE0 with 1/ε∞ of exact exchange, in one snapshot of PET-MAD's zero-point and 300 K vibrations. The sheet is cut from the 2H crystal, as r²SCAN+rVV10 relaxes that. Its edges are the free sheet's in HSE06, each moved as spin–orbit coupling moves r²SCAN's. The code is our DFT code, but for the crystal, the spin–orbit shifts and the glass's ε∞, which are VASP's.", "check_against_measurements": {"summary": "This method failed its check, against 20 barriers for holes by photoemission on MoS₂ and WS₂ of one or more layers. A change of insulator was 1.31 eV off (root mean square), where 0.5 was allowed and predicting no change gives 1.28. The values were 1.0 eV off, and the worst, one each of TiO₂ and ZnO, 2.5 eV. Three changes of channel on silica were 0.95 eV off, against 0.57. Six conduction edges by internal photoemission were from 0.4 eV too low to 1.4 eV too high. These figures are from before hydrogen was tethered to the anions in the melt. The channel's gap, which the barrier for electrons subtracts, is unchecked, as are the density, the permittivity and the bonds.", "properties": {}}, "caveats": ["The barriers rest on the dipoles of the film's faces, which the potential and the assumed amount of hydrogen set, and the standard errors leave that out. The potential feels no long-range field, and nothing keeps a film unpolarised. So a stack's barriers are for the film's middle, between faces whose own can differ by 2 eV. An insulator that is grown on a sheet may meet it quite differently, and its screening of the sheet's gap isn't included.", "A stack has a gap if r²SCAN gives it over 0.3 eV at its one k-point. The others are averaged in, and the mean is unsound if they are the majority.", "By our own rule, a cell is partly crystallised if its cations' strongest Bragg peak is over half a perfect crystal's. Glassy ones have 0.15 to 0.4 of it, and some lie between.", "The hybrid's gaps of these glasses can miss those of real films by about 2 eV either way. Silica's is 9.9 eV against a measured 8.9 (Afanas'ev and Stesmans, 2000).", "The quick quench leaves defects in some films, such as molecules of water, or silicon with under four anions."], "this_stack": {"electron_barrier_ev": 1.945, "hole_barrier_ev": 2.864, "r2scan_gap_at_one_k_point_ev": 2.479}, "mean_of_all_stacks": {"electron_barrier_ev": 2.355, "hole_barrier_ev": 2.454, "percent_with_a_gap": 62.5}, "partly_crystallised": false, "strongest_bragg_peak_of_the_cations": 0.118, "closest_pair_across_without_hydrogen": {"atoms": "S–B", "angstrom": 3.01}, "hydrogens_on_no_anion": 0, "oxygens_with_two_or_more_hydrogens": 0, "quench_ps": 15.3, "structure_from_learned_potential": {"lattice_angstrom": [[10.97, 0.0, 0.0], [-5.485, 9.5, 0.0], [0.0, 0.0, 28.641]], "sites_fractional": [["W", 0.1636, 0.6456, 0.0574], ["S", 0.8292, 0.3119, 0.0032], ["S", 0.8297, 0.3122, 0.1121], ["W", 0.3298, 0.9785, 0.0584], ["S", 0.9962, 0.6461, 0.0032], ["S", 0.9961, 0.6444, 0.1117], ["W", 0.1634, 0.1457, 0.058], ["S", 0.8296, 0.8121, 0.0038], ["S", 0.8293, 0.8121, 0.1127], ["W", 0.3298, 0.4779, 0.0572], ["S", 0.9962, 0.1445, 0.0031], ["S", 0.9963, 0.1462, 0.1124], ["W", 0.4957, 0.8118, 0.0575], ["S", 0.163, 0.479, 0.0026], ["S", 0.1632, 0.4781, 0.1112], ["W", 0.496, 0.3116, 0.0581], ["S", 0.1633, 0.9779, 0.0041], ["S", 0.1631, 0.9791, 0.113], ["W", 0.6627, 0.6452, 0.058], ["S", 0.3301, 0.311, 0.003], ["S", 0.3301, 0.3131, 0.1126], ["W", 0.8293, 0.9788, 0.058], ["S", 0.4969, 0.6451, 0.0031], ["S", 0.4953, 0.6452, 0.1119], ["W", 0.6625, 0.1449, 0.0578], ["S", 0.3294, 0.8128, 0.0031], ["S", 0.3293, 0.8111, 0.1125], ["W", 0.8294, 0.4783, 0.0577], ["S", 0.4958, 0.145, 0.0035], ["S", 0.4971, 0.1456, 0.1126], ["W", 0.9964, 0.8124, 0.0582], ["S", 0.6631, 0.4783, 0.0037], ["S", 0.6636, 0.4793, 0.1125], ["W", 0.9961, 0.3114, 0.0573], ["S", 0.6628, 0.9786, 0.0031], ["S", 0.6621, 0.9786, 0.1123], ["N", 0.1401, 0.4028, 0.3596], ["B", 0.0667, 0.3781, 0.6176], ["O", 0.0948, 0.9939, 0.3881], ["O", 0.7328, 0.8627, 0.7266], ["O", 0.2821, 0.2391, 0.3836], ["O", 0.1611, 0.5625, 0.2117], ["B", 0.3104, 0.1759, 0.5213], ["B", 0.9974, 0.8517, 0.6895], ["B", 0.6886, 0.58, 0.5207], ["B", 0.7335, 0.1453, 0.3714], ["N", 0.3914, 0.4836, 0.6521], ["N", 0.1739, 0.0897, 0.6308], ["O", 0.5457, 0.9107, 0.5194], ["N", 0.3265, 0.0077, 0.8903], ["B", 0.2934, 0.6738, 0.8141], ["B", 0.3954, 0.5139, 0.2243], ["O", 0.7545, 0.4127, 0.6187], ["B", 0.1585, 0.4564, 0.2367], ["O", 0.004, 0.8628, 0.5022], ["B", 0.2502, 0.7233, 0.5075], ["B", 0.7092, 0.3453, 0.4152], ["B", 0.6496, 0.6825, 0.249], ["O", 0.6461, 0.3558, 0.8354], ["B", 0.0274, 0.0487, 0.7483], ["B", 0.4512, 0.392, 0.6511], ["B", 0.2407, 0.8334, 0.6785], ["O", 0.6016, 0.7285, 0.3634], ["N", 0.7977, 0.5319, 0.7772], ["N", 0.6998, 0.1638, 0.8316], ["B", 0.5494, 0.3536, 0.4807], ["O", 0.355, 0.9022, 0.6493], ["B", 0.3483, 0.2589, 0.3404], ["B", 0.475, 0.9095, 0.481], ["N", 0.0589, 0.2449, 0.5036], ["O", 0.0841, 0.7271, 0.2128], ["O", 0.4274, 0.9137, 0.2443], ["O", 0.9578, 0.3964, 0.6032], ["N", 0.6816, 0.6207, 0.7238], ["O", 0.2166, 0.7041, 0.3396], ["N", 0.4553, 0.2889, 0.521], ["O", 0.6561, 0.5674, 0.8983], ["O", 0.5098, 0.8735, 0.5995], ["N", 0.5249, 0.6038, 0.2243], ["N", 0.4961, 0.2583, 0.2148], ["B", 0.2199, 0.0636, 0.275], ["O", 0.1038, 0.2994, 0.5905], ["B", 0.2759, 0.2012, 0.5994], ["B", 0.661, 0.4382, 0.7989], ["N", 0.4891, 0.3691, 0.6976], ["O", 0.3316, 0.1494, 0.7397], ["O", 0.9259, 0.4867, 0.2338], ["N", 0.3267, 0.8114, 0.4701], ["B", 0.7446, 0.1718, 0.7841], ["O", 0.9079, 0.7687, 0.9009], ["N", 0.7211, 0.2179, 0.4071], ["O", 0.7449, 0.0591, 0.7628], ["N", 0.3574, 0.6852, 0.6529], ["B", 0.154, 0.1347, 0.3999], ["B", 0.4113, 0.8672, 0.7643], ["N", 0.6414, 0.5015, 0.5654], ["N", 0.8077, 0.3003, 0.7587], ["O", 0.0645, 0.7692, 0.3793], ["B", 0.1305, 0.3021, 0.4584], ["B", 0.5754, 0.759, 0.3196], ["O", 0.4153, 0.4596, 0.8762], ["B", 0.6333, 0.6389, 0.467], ["B", 0.2087, 0.6, 0.6639], ["B", 0.2488, 0.3944, 0.6681], ["N", 0.0807, 0.1697, 0.4336], ["N", 0.76, 0.5547, 0.3176], ["B", 0.4112, 0.8231, 0.6347], ["B", 0.6653, 0.9271, 0.7471], ["B", 0.1053, 0.9473, 0.6133], ["B", 0.2318, 0.4805, 0.3964], ["O", 0.2256, 0.9198, 0.7093], ["N", 0.8824, 0.5696, 0.5519], ["N", 0.4494, 0.857, 0.885], ["O", 0.5444, 0.6639, 0.4413], ["O", 0.6818, 0.2724, 0.9048], ["B", 0.5361, 0.5762, 0.8891], ["B", 0.8383, 0.5272, 0.3526], ["N", 0.4865, 0.3787, 0.3339], ["O", 0.9774, 0.7478, 0.2826], ["B", 0.095, 0.3884, 0.3178], ["B", 0.8355, 0.6564, 0.2794], ["B", 0.4596, 0.8354, 0.556], ["N", 0.7422, 0.7263, 0.5021], ["N", 0.6182, 0.5045, 0.4783], ["N", 0.5054, 0.0115, 0.4453], ["B", 0.9959, 0.6009, 0.5307], ["B", 0.8588, 0.4511, 0.7615], ["B", 0.864, 0.3456, 0.7117], ["N", 0.1477, 0.4442, 0.6597], ["B", 0.3539, 0.9247, 0.437], ["B", 0.1356, 0.1153, 0.6757], ["N", 0.7847, 0.2515, 0.2663], ["O", 0.3202, 0.7308, 0.5484], ["B", 0.7573, 0.1568, 0.2979], ["N", 0.1438, 0.6841, 0.6769], ["N", 0.2774, 0.1614, 0.3044], ["N", 0.0416, 0.1156, 0.7864], ["O", 0.7635, 0.6643, 0.2419], ["O", 0.016, 0.8407, 0.6421], ["B", 0.7854, 0.6732, 0.9007], ["B", 0.5054, 0.369, 0.565], ["N", 0.9479, 0.7205, 0.7161], ["N", 0.0522, 0.3833, 0.2721], ["B", 0.1213, 0.2362, 0.8097], ["B", 0.874, 0.8561, 0.4976], ["B", 0.4999, 0.6683, 0.3974], ["B", 0.07, 0.8093, 0.2458], ["B", 0.4444, 0.7303, 0.8773], ["O", 0.249, 0.0448, 0.5004], ["B", 0.388, 0.9304, 0.8875], ["N", 0.5979, 0.2849, 0.4497], ["N", 0.0324, 0.9971, 0.7048], ["O", 0.9711, 0.5503, 0.3449], ["O", 0.2832, 0.957, 0.4064], ["B", 0.7642, 0.4959, 0.581], ["B", 0.0881, 0.6756, 0.3556], ["B", 0.3472, 0.258, 0.7125], ["O", 0.1061, 0.633, 0.5055], ["B", 0.9952, 0.1123, 0.4757], ["N", 0.2855, 0.7526, 0.7822], ["B", 0.1278, 0.9452, 0.5246], ["O", 0.8185, 0.2828, 0.6696], ["N", 0.3297, 0.6127, 0.8494], ["N", 0.1242, 0.0689, 0.8978], ["O", 0.6657, 0.7755, 0.2846], ["B", 0.6132, 0.4657, 0.3239], ["O", 0.4273, 0.0007, 0.7568], ["B", 0.229, 0.0389, 0.8944], ["B", 0.3091, 0.469, 0.8519], ["B", 0.5969, 0.1558, 0.4388], ["B", 0.4363, 0.8436, 0.2756], ["N", 0.9505, 0.4948, 0.7213], ["O", 0.1375, 0.9154, 0.5706], ["N", 0.165, 0.9576, 0.2419], ["O", 0.5222, 0.8479, 0.752], ["B", 0.1476, 0.9072, 0.3912], ["B", 0.4514, 0.6308, 0.655], ["O", 0.5504, 0.7063, 0.8923], ["N", 0.3538, 0.6205, 0.3852], ["O", 0.2125, 0.4357, 0.4427], ["N", 0.7328, 0.0715, 0.3353], ["B", 0.3348, 0.6944, 0.3467], ["B", 0.5685, 0.4749, 0.7319], ["O", 0.2621, 0.4218, 0.2291], ["B", 0.3309, 0.0248, 0.7358], ["N", 0.2247, 0.2626, 0.6924], ["N", 0.4229, 0.3066, 0.608], ["O", 0.5904, 0.7213, 0.665], ["B", 0.0138, 0.6342, 0.7037], ["O", 0.8838, 0.9836, 0.4866], ["N", 0.197, 0.3506, 0.832], ["O", 0.7706, 0.4698, 0.3939], ["B", 0.813, 0.6353, 0.741], ["B", 0.1228, 0.2495, 0.5484], ["B", 0.0535, 0.592, 0.2188], ["B", 0.9128, 0.3702, 0.2576], ["B", 0.6661, 0.7341, 0.7043], ["N", 0.4471, 0.7666, 0.3126], ["O", 0.5444, 0.4292, 0.778], ["B", 0.6784, 0.2649, 0.8572], ["B", 0.8439, 0.3653, 0.6301], ["N", 0.2188, 0.1961, 0.5531], ["H", 0.5458, 0.2036, 0.2223], ["H", 0.4787, 0.2904, 0.2461], ["H", 0.2318, 0.9817, 0.2142], ["H", 0.5678, 0.3466, 0.1978], ["H", 0.678, 0.0751, 0.8491], ["H", 0.0247, 0.9877, 0.9023], ["H", 0.7145, 0.2166, 0.9204], ["H", 0.1374, 0.1659, 0.8933]]}, "structure_after_r2scan": {"lattice_angstrom": [[10.97, 0.0, 0.0], [-5.485, 9.5, 0.0], [0.0, 0.0, 28.641]], "sites_fractional": [["W", 0.121, 0.5642, 0.0554], ["S", 0.7872, 0.2305, 0.0009], ["S", 0.7872, 0.2306, 0.1106], ["W", 0.2873, 0.8976, 0.0553], ["S", 0.9536, 0.5643, 0.0008], ["S", 0.9544, 0.5637, 0.1102], ["W", 0.1207, 0.0642, 0.0554], ["S", 0.7867, 0.7305, 0.0016], ["S", 0.7872, 0.7306, 0.1109], ["W", 0.2868, 0.3966, 0.0553], ["S", 0.9529, 0.0635, 0.001], ["S", 0.9543, 0.0643, 0.1105], ["W", 0.454, 0.731, 0.0553], ["S", 0.1201, 0.3968, 0.0005], ["S", 0.1207, 0.3971, 0.1101], ["W", 0.4542, 0.2307, 0.0557], ["S", 0.1199, 0.897, 0.0007], ["S", 0.1213, 0.8985, 0.1102], ["W", 0.6204, 0.5636, 0.056], ["S", 0.288, 0.2306, 0.0007], ["S", 0.2871, 0.2306, 0.1104], ["W", 0.7868, 0.8974, 0.056], ["S", 0.4542, 0.5636, 0.0008], ["S", 0.4524, 0.5632, 0.11], ["W", 0.6205, 0.0638, 0.0558], ["S", 0.2872, 0.7307, 0.0004], ["S", 0.2878, 0.7314, 0.11], ["W", 0.7872, 0.3972, 0.0556], ["S", 0.4544, 0.0643, 0.0008], ["S", 0.4535, 0.0636, 0.1105], ["W", 0.9541, 0.7309, 0.0558], ["S", 0.6207, 0.3976, 0.0009], ["S", 0.621, 0.3973, 0.1105], ["W", 0.9536, 0.2305, 0.0556], ["S", 0.6212, 0.8979, 0.0009], ["S", 0.6197, 0.8969, 0.1107], ["N", 0.1466, 0.4247, 0.3615], ["B", 0.0784, 0.398, 0.6193], ["O", 0.0998, 0.011, 0.3915], ["O", 0.7479, 0.8731, 0.7303], ["O", 0.2863, 0.2555, 0.3845], ["O", 0.1578, 0.5738, 0.208], ["B", 0.3188, 0.1955, 0.5212], ["B", 0.0147, 0.8736, 0.6902], ["B", 0.6944, 0.5974, 0.521], ["B", 0.7358, 0.1583, 0.3723], ["N", 0.4074, 0.5027, 0.6514], ["N", 0.1869, 0.1098, 0.6308], ["O", 0.5614, 0.9378, 0.5207], ["N", 0.2882, 0.982, 0.8876], ["B", 0.3106, 0.6982, 0.814], ["B", 0.4114, 0.5625, 0.2257], ["O", 0.7634, 0.4303, 0.621], ["B", 0.1679, 0.4829, 0.2377], ["O", 0.0129, 0.8804, 0.502], ["B", 0.2643, 0.7471, 0.5119], ["B", 0.7119, 0.3643, 0.4138], ["B", 0.6573, 0.7123, 0.2505], ["O", 0.6886, 0.3814, 0.8393], ["B", 0.0405, 0.0712, 0.7481], ["B", 0.4676, 0.4118, 0.6515], ["B", 0.2583, 0.8564, 0.6768], ["O", 0.6093, 0.7505, 0.3681], ["N", 0.8271, 0.5565, 0.78], ["N", 0.6957, 0.1635, 0.826], ["B", 0.553, 0.3729, 0.4801], ["O", 0.3727, 0.9218, 0.6476], ["B", 0.3491, 0.2696, 0.3407], ["B", 0.4866, 0.9339, 0.4829], ["N", 0.0668, 0.2627, 0.5055], ["O", 0.079, 0.7377, 0.2091], ["O", 0.4451, 0.936, 0.2471], ["O", 0.9702, 0.4178, 0.6052], ["N", 0.7005, 0.633, 0.7265], ["O", 0.2254, 0.7241, 0.3394], ["N", 0.4643, 0.3068, 0.521], ["O", 0.6719, 0.5933, 0.8972], ["O", 0.533, 0.8909, 0.6013], ["N", 0.5374, 0.663, 0.2224], ["N", 0.473, 0.2215, 0.2164], ["B", 0.2188, 0.0717, 0.2759], ["O", 0.1117, 0.3141, 0.5929], ["B", 0.2884, 0.2224, 0.6002], ["B", 0.6922, 0.4548, 0.8012], ["N", 0.5042, 0.3866, 0.6978], ["O", 0.3437, 0.1686, 0.7404], ["O", 0.9255, 0.4985, 0.233], ["N", 0.3374, 0.8354, 0.4742], ["B", 0.7603, 0.1889, 0.7812], ["O", 0.9216, 0.7984, 0.8953], ["N", 0.724, 0.2364, 0.4064], ["O", 0.7636, 0.0826, 0.756], ["N", 0.3778, 0.7068, 0.656], ["B", 0.1583, 0.1527, 0.4016], ["B", 0.429, 0.8898, 0.7636], ["N", 0.6548, 0.517, 0.5648], ["N", 0.8371, 0.3248, 0.7605], ["O", 0.0704, 0.7893, 0.3771], ["B", 0.137, 0.3218, 0.4602], ["B", 0.5877, 0.7801, 0.3236], ["O", 0.4319, 0.4837, 0.8754], ["B", 0.6383, 0.6593, 0.4687], ["B", 0.2271, 0.6227, 0.6645], ["B", 0.2656, 0.4152, 0.6674], ["N", 0.0853, 0.19, 0.4347], ["N", 0.7633, 0.5637, 0.3163], ["B", 0.4319, 0.8427, 0.636], ["B", 0.6825, 0.945, 0.7463], ["B", 0.1191, 0.9678, 0.6133], ["B", 0.2379, 0.5018, 0.3987], ["O", 0.2441, 0.9437, 0.7074], ["N", 0.9057, 0.6081, 0.5617], ["N", 0.4601, 0.8808, 0.8873], ["O", 0.5464, 0.6865, 0.4456], ["O", 0.6228, 0.2195, 0.8999], ["B", 0.5498, 0.6003, 0.8901], ["B", 0.845, 0.5437, 0.3518], ["N", 0.4891, 0.3874, 0.3331], ["O", 0.9758, 0.7568, 0.2799], ["B", 0.1033, 0.4102, 0.3194], ["B", 0.8338, 0.6648, 0.2781], ["B", 0.48, 0.859, 0.5578], ["N", 0.752, 0.7438, 0.5033], ["N", 0.622, 0.5236, 0.4782], ["N", 0.5121, 0.0314, 0.4459], ["B", 0.0145, 0.6318, 0.5392], ["B", 0.8858, 0.4752, 0.7629], ["B", 0.8872, 0.3693, 0.7128], ["N", 0.1656, 0.467, 0.6598], ["B", 0.3595, 0.9421, 0.4393], ["B", 0.1498, 0.1358, 0.6758], ["N", 0.7966, 0.2697, 0.2706], ["O", 0.3398, 0.7543, 0.5514], ["B", 0.7661, 0.1706, 0.3006], ["N", 0.1612, 0.707, 0.6758], ["N", 0.2736, 0.1694, 0.3059], ["N", 0.0554, 0.1423, 0.7852], ["O", 0.7563, 0.6731, 0.2423], ["O", 0.0336, 0.8614, 0.6428], ["B", 0.8005, 0.7007, 0.8977], ["B", 0.5172, 0.3859, 0.5653], ["N", 0.9672, 0.7432, 0.7171], ["N", 0.0634, 0.4117, 0.2734], ["B", 0.1377, 0.2625, 0.8085], ["B", 0.8832, 0.8737, 0.4985], ["B", 0.5044, 0.6903, 0.4012], ["B", 0.0693, 0.8196, 0.2435], ["B", 0.4558, 0.7535, 0.8795], ["O", 0.2565, 0.0652, 0.4998], ["B", 0.3721, 0.9281, 0.8866], ["N", 0.598, 0.3039, 0.4474], ["N", 0.047, 0.0179, 0.7048], ["O", 0.9788, 0.5696, 0.3441], ["O", 0.2869, 0.9697, 0.4081], ["B", 0.7783, 0.5208, 0.5847], ["B", 0.0957, 0.6953, 0.3543], ["B", 0.3628, 0.2778, 0.7127], ["O", 0.1201, 0.6598, 0.5117], ["B", 0.0027, 0.1308, 0.4773], ["N", 0.3032, 0.7777, 0.7822], ["B", 0.1368, 0.964, 0.5242], ["O", 0.8328, 0.3037, 0.6715], ["N", 0.3466, 0.6382, 0.8498], ["N", 0.1209, 0.0891, 0.8949], ["O", 0.6817, 0.7954, 0.2901], ["B", 0.6161, 0.4739, 0.3227], ["O", 0.4451, 0.0223, 0.7548], ["B", 0.2048, 0.0317, 0.891], ["B", 0.3267, 0.4947, 0.8511], ["B", 0.5989, 0.1755, 0.4377], ["B", 0.4506, 0.8624, 0.2778], ["N", 0.972, 0.5187, 0.7213], ["O", 0.1487, 0.9362, 0.57], ["N", 0.1685, 0.9669, 0.2421], ["O", 0.5399, 0.8683, 0.7528], ["B", 0.1529, 0.9244, 0.3922], ["B", 0.4691, 0.6489, 0.6572], ["O", 0.5597, 0.728, 0.8964], ["N", 0.3596, 0.6416, 0.3875], ["O", 0.2188, 0.456, 0.4449], ["N", 0.7349, 0.081, 0.3373], ["B", 0.3426, 0.7134, 0.3479], ["B", 0.5907, 0.4847, 0.7332], ["O", 0.2819, 0.4624, 0.2333], ["B", 0.3475, 0.0468, 0.7348], ["N", 0.2414, 0.2832, 0.6916], ["N", 0.4364, 0.3256, 0.6082], ["O", 0.6083, 0.7354, 0.6679], ["B", 0.0332, 0.6579, 0.7036], ["O", 0.8925, 0.0014, 0.4883], ["N", 0.2148, 0.3781, 0.8304], ["O", 0.7807, 0.4901, 0.394], ["B", 0.8354, 0.6549, 0.7435], ["B", 0.1313, 0.2661, 0.5504], ["B", 0.05, 0.603, 0.2155], ["B", 0.9209, 0.3896, 0.2592], ["B", 0.6828, 0.7451, 0.7074], ["N", 0.458, 0.7836, 0.3147], ["O", 0.5727, 0.4306, 0.7782], ["B", 0.6683, 0.2546, 0.8549], ["B", 0.856, 0.3863, 0.6323], ["N", 0.2296, 0.216, 0.5538], ["H", 0.5111, 0.1568, 0.2249], ["H", 0.477, 0.2733, 0.2463], ["H", 0.239, 0.9957, 0.2153], ["H", 0.5437, 0.2951, 0.1943], ["H", 0.6582, 0.0654, 0.8392], ["H", 0.0155, 0.024, 0.8955], ["H", 0.6143, 0.1309, 0.9092], ["H", 0.157, 0.1935, 0.893]]}, "definitions": "The barrier for holes is the channel's valence edge less the insulator's, and that for electrons is the insulator's conduction edge less the channel's. By our own rule, the glass's valence edge passes over one filled level for every 20 anions, which in oxides usually puts it 0.2 to 0.7 eV under the highest, and with nitrogen can put it further. Its conduction edge passes over up to as many empty levels that are spread over fewer than ten atoms.", "run_times": ["r²SCAN and HSE06 on the channel in our DFT code, 2 runs (3 to 12 atoms): 22 to 28 s each on 16 vCPUs (AMD EPYC, Intel Xeon).", "melt, quench and vibrations of the glass with PET-MAD, 6 runs (143 atoms): 3,389 to 4,560 s each on 4 vCPUs (AMD EPYC).", "r²SCAN relaxation of the glass in our DFT code, 6 runs (143 atoms): 222 to 706 s each on 16 vCPUs (AMD EPYC).", "levels of the glass in our DFT code, once with HSE06 and twice with dielectric-dependent PBE0, 6 runs (143 atoms): 237 to 457 s each on 16 vCPUs (AMD EPYC, Intel Xeon).", "melt and quench of the film with PET-MAD, 16 runs (174 atoms): 1,191 to 3,802 s each on 4 vCPUs (AMD EPYC, Intel Xeon).", "relaxation of the sheet on the film with PET-MAD and D3, 16 runs (210 atoms): 469 to 1,260 s each on 4 vCPUs (AMD EPYC).", "r²SCAN+rVV10 relaxation of the stack in our DFT code, 16 runs (210 atoms): 71 to 200 s each on 16 vCPUs (AMD EPYC, Intel Xeon)."]}